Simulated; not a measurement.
{"formula": "Ca2In3Sn3", "space_group": "Pmmm", "property": "plasma frequency and Fermi velocity", "method": {"name": "r²SCAN", "program": "The DFT code and BoltzTraP2 26.3.1", "known_error": "In our tests on 28 metals, its plasma frequencies missed the measured ones by 13% in the median and were mostly too high, most of all in the magnets Fe and FeSn, at 1.7 and 2.6 times the measured."}, "notes": ["BoltzTraP2 interpolated the bands from 16250 irreducible k-points. The sums over the Fermi surface are at 300 K, without spin–orbit coupling. The plasma frequency is Drude's, unscreened. All electrons are taken to have one mean free path λ, which isn't calculated. Correlations that make electrons heavier are left out.", "The remaining notes are on the crystal's structure and ground state.", "r²SCAN puts grey tin, the reference for Sn, about 0.1 eV per atom too far below white tin, the metal (against the real difference in Mehl et al., arXiv:2010.07168). So a metal's formation energy can be about 0.1 eV too high for each Sn atom, as our fit to measured intermetallics also finds, with a wide scatter. That changes its energy above the hull only where elemental Sn is a competing phase."], "structure": {"cell": {"a": 4.658, "b": 4.872, "c": 9.24}, "sites": [["Ca", "2q", 0, 0, 0.2513], ["In", "1e", 0, 0.5, 0], ["In", "2t", 0.5, 0.5, 0.2473], ["Sn", "1b", 0.5, 0, 0], ["Sn", "1d", 0.5, 0, 0.5], ["Sn", "1g", 0, 0.5, 0.5]], "relaxed_in": "r²SCAN", "starting_structure": "a calculated one, made by putting other elements into a structure from the Materials Project or the Crystallography Open Database and relaxing it with the learned potential PET-OMat"}, "values": {"plasma_frequency_eV": 6.92, "rms_fermi_velocity_1e5_m_per_s": 10.1, "resistivity_times_mean_free_path_1e-16_ohm_m2": 11.1, "lowest_plasma_frequency_eV": 6.51, "highest_plasma_frequency_eV": 7.23, "resistivity_times_mean_free_path_along_best_axis_1e-16_ohm_m2": 10.1, "resistivity_times_mean_free_path_along_worst_axis_1e-16_ohm_m2": 12.3}, "ground_state": {"method": "r²SCAN", "program": "dft", "energy_above_hull_meV_per_atom": 42, "magnetic_order": "none"}, "notes_on_the_results": {"notes": ["The plasma frequency is 7.23 eV along b, 7.01 along a and 6.51 along c, with a root mean square of 6.92. On their own k-mesh, these sums have 0.48 states per eV and atom at the Fermi level.", "The resistivity times λ is 10.1 × 10⁻¹⁶ Ω m² along b, 11.1 along a and 12.3 along c, with a harmonic mean of 11.1."]}, "run_times": {"this_property": ["r²SCAN single point with band energies (8 atoms, 216 k-points, bands at 80 k-points): 24 s on 4 vCPUs (AMD EPYC).", "r²SCAN single point with band energies, 20 runs (8 atoms, 216 k-points): from 13 s (bands at 320 k-points) to 71 s (bands at 2,708 k-points) on 16 vCPUs (AMD EPYC), summing to 13 min.", "BoltzTraP2, band interpolation and Boltzmann transport, 5 runs (8 atoms): from 13 s (6 bands, 420 irreducible k-points) to 66 s (6 bands, 2,940 irreducible k-points) on 4 vCPUs (Intel Xeon), summing to 2.2 min.", "BoltzTraP2, band interpolation and Boltzmann transport, 2 runs (8 atoms, 6 bands): 3.3 min (7,980 irreducible k-points) and 20 min (16,250 irreducible k-points) on 32 vCPUs.", "Together these used 16 vCPU-hours."]}}